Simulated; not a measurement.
{"formula": "TiRh3", "space_group": "Pm-3m", "property": "orbital make-up of the electronic states", "method": {"name": "r²SCAN, with Löwdin's projections of the states", "program": "our DFT code", "known_error": "In our tests on 61 crystals, our DFT code and VASP agreed within 0.05 eV on a centre and 1 point on a share nine times in ten, but another choice of orbitals often changes a share by 10 to 60% of itself, and typically moves a centre by 0.1 eV, or by 0.3 for an early metal's d and 0.7 for a metal's p."}, "notes": ["Our DFT code projects the states on free atoms' orbitals, made orthogonal by Löwdin's method, and our own script averages over energy, so counts and shares are approximate.", "A shell's centre is the mean energy of the middle 80% of its filled states, over all its element's atoms, and its marks are the means around their 10% and 90% points. Its count includes its share of the bonds, so a formally empty shell has one too.", "Energies are from the Fermi level, and states are counted down to −12 eV, or −17 for Ti 3d. A shell may have gaps between its marks, so its centre is a mean and needn't be a level. Weight in a distant band can pull a mark far out, and the centre too.", "Densities of states are of both spins, and are converged to about 5%, except beside narrow peaks and in dips. Those at the Fermi level are averaged over about 0.1 eV, so beside a steep edge they take in its tail.", "The rest of the states lies in shells that aren't named, such as most elements' outer s, or in no orbital, as between the atoms. Most metals' empty p shells aren't projected on, so their neighbours' counts and shares take in part of that weight."], "caution": "The crystal's structure or ground state is in some doubt; see the notes after the results.", "values": {"filled_shells": {"Ti 3d": {"electrons_per_atom": 2.7, "centre_eV": -2.37, "lower_mark_eV": -4.8, "upper_mark_eV": -0.3}, "Rh 4d": {"electrons_per_atom": 8.2, "centre_eV": -2.83, "lower_mark_eV": -4.9, "upper_mark_eV": -0.8}}, "states_at_the_fermi_level_per_eV_per_atom": 0.83, "mean_states_per_eV_per_atom_in_ranges_from_the_fermi_level": {"−1.5 to 0 eV": 1.25, "−0.3 to 0 eV": 1.14, "0 to 0.3 eV": 0.63, "0 to 1.5 eV": 0.51}, "shares_at_the_fermi_level_percent": {"Rh 4d": 58, "Ti 3d": 24, "the rest": 18}, "states_at_the_fermi_level_per_eV_per_atom_of_its_element": {"Ti 3d": 0.79, "Rh 4d": 0.64}}, "structure": {"cell": {"a": 3.821}, "sites": [["Ti", "1a", 0, 0, 0], ["Rh", "3c", 0, 0.5, 0.5]], "relaxed_in": "r²SCAN", "starting_structure": "a measured one from the Crystallography Open Database"}, "ground_state": {"method": "r²SCAN", "program": "our DFT code", "energy_above_hull_meV_per_atom": 0, "magnetic_order": "none"}, "notes_on_the_results": {"notes": ["Within 1.5 eV of the Fermi level the density of states, per eV and atom and averaged over about 0.1 eV, is highest (1.91) at −1.10 eV. Within 1.5 eV of the Fermi level it is lowest (0.22) at +1.35 eV.", "The remaining notes are on the crystal's structure and ground state.", "Learned potentials relaxed some other structures of this formula and put them higher, and DFT didn't calculate them, so one may still be lower."]}, "run_times": {"this_property": ["Our DFT code, r²SCAN single point with density of states (4 atoms, 9×9×9 k-mesh, 17×17×17 k-mesh for the density of states): 12 s on 4 vCPUs (Intel Xeon)."]}}